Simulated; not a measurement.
{"formula": "AgMn2I6", "space_group": "P-31m", "property": "band gap", "method": {"name": "HSE06, without phonons or spin–orbit coupling", "program": "dft", "known_error": "In our tests HSE06 and r²SCAN disagreed on which magnets are half-metals, as on Co₂MnSi and Co₂FeSi, and we have no test of one spin's gap against measurement."}, "notes": ["HSE06 exaggerates a metal's splitting of the spins, and can make a half-metal of one that really has no such gap, or no moments.", "The calculation keeps the crystal's symmetry, so it could miss a gap that needs orbitals or charges to order, or atoms to pair.", "The remaining notes are on the crystal's structure and ground state.", "r²SCAN+U+rVV10 can choose the wrong magnetic order, or give one to a crystal that really has none."], "caution": "The crystal's structure or ground state is in some doubt; see the notes after the results.", "values": {"band_gap_eV": 0.0, "gap_of_one_spin_eV": 3.1, "sizes_of_the_largest_moments_within_atomic_spheres_μB": {"Mn": 4.53}}, "structure": {"cell": {"a": 7.153, "c": 6.67}, "sites": [["Ag", "1a", 0, 0, 0], ["Mn", "2d", "1/3", "2/3", 0.5], ["I", "6k", 0.3435, 0, 0.2533]], "relaxed_in": "r²SCAN+U+rVV10 (U = 1.7 eV on Mn)", "starting_structure": "a calculated one from the Alexandria database"}, "ground_state": {"method": "r²SCAN+U+rVV10", "program": "dft", "energy_above_hull_meV_per_atom": 66, "band_gap_eV": 0.0, "band_gap_with_spin_orbit_eV": 0.0, "magnetic_order": "ferromagnetic"}, "notes_on_the_results": {"notes": ["It is a half-metal in HSE06: the minority spin has a gap of 3.10 eV, with the Fermi level about 0.3 eV above the gap's lower edge.", "In r²SCAN+U+rVV10 it is a half-metal too.", "The remaining notes are on the crystal's structure and ground state.", "The crystal comes out as a metal with its U, which suits insulators: a U favours moments, and an order of charges or orbitals that would open a gap can be missed.", "Spin–orbit coupling takes the ground state's density of states at the Fermi level from 0.53 to 0.64 per eV per atom."]}, "run_times": {"this_property": ["HSE06 single point with band energies (9 atoms, 4×4×4 k-mesh, bands at 7 k-points, spin-polarised): 6.5 min on 16 vCPUs (Intel Xeon).", "HSE06 single point with band energies (9 atoms, 4×4×4 k-mesh, bands at 7 k-points, spin-polarised): 1.7 min on 32 vCPUs (Intel Xeon).", "PBEsol+U single point, 2 runs (9 atoms, 12 k-points, spin-polarised): 3 to 4 s each on 4 vCPUs (AMD EPYC).", "PBEsol+U search for the lowest filling of the orbitals (9 atoms, 12 k-points, spin-polarised, light settings): 4 s on 4 vCPUs (AMD EPYC).", "Together these used 2.7 vCPU-hours."]}}